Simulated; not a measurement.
{"formula": "TlH4Cl", "space_group": "C2/m", "property": "spin–orbit splittings at the band edges", "method": {"name": "r²SCAN with spin–orbit coupling", "program": "dft", "known_error": "In our tests on 11 semiconductors with no atom heavier than tellurium, r²SCAN's split-off energies were typically 5% under the measured ones (in Carrier and Wei, arXiv:cond-mat/0403409), while its gaps are usually too narrow, and its spin splittings have had only one test against measurement (Sakano et al., arXiv:1205.3005)."}, "notes": ["The bands, and so the gap, were made self-consistent with spin–orbit coupling, with no atom moved.", "The crystal has an inversion, which with time reversal keeps every level twofold, so no band's spins are split.", "Coordinates of k are in the reciprocal axes of the conventional cell.", "The remaining notes are on the crystal's structure and ground state.", "Without spin–orbit coupling, the gap in r²SCAN+rVV10 of a halide of Tl or Pb is typically about 10% too narrow.", "With spin–orbit coupling a gap in r²SCAN+rVV10 is usually too narrow, so it needn't be nearer the real one than the gap without."], "structure": {"cell": {"a": 11.122, "b": 4.378, "c": 4.421, "beta": 112.39}, "sites": [["Tl", "2a", 0, 0, 0], ["H", "4i", 0.2334, 0, 0.7206], ["H", "4i", 0.2822, 0, 0.8928], ["Cl", "2d", 0, 0.5, 0.5]], "relaxed_in": "r²SCAN+rVV10", "starting_structure": "a calculated one from the Alexandria database"}, "values": {"r²SCAN_gap_without_the_coupling_eV": 3.33, "r²SCAN_gap_with_the_coupling_eV": 2.92, "valence_top_at": "zone-boundary point k = (0, 0, 0.5)", "conduction_bottom_at": "zone-boundary point k = (0, 0, 0.5)", "valence_spin_splitting_meV": 0, "valence_spin_splitting_coefficient_α_eV_Å": 0, "conduction_spin_splitting_meV": 0, "conduction_spin_splitting_coefficient_α_eV_Å": 0}, "ground_state": {"method": "r²SCAN+rVV10", "program": "dft", "energy_above_hull_meV_per_atom": 59, "magnetic_order": "none"}, "notes_on_the_results": {"notes": ["Without the coupling, the conduction edge at the zone-boundary point k = (0.5, 0.5, 0) has three levels within 2.01 eV. With it, the second pair of levels there lies 1.27 eV higher than the first, and the third 2.50 eV higher. The closest fit to one threefold level has a split-off energy of 1.25 eV. That doesn't count as a value, since levels so far apart may be unrelated, and fit by chance.", "Without the coupling, the valence edge isn't a threefold level that lies clear of the other bands, so it gets no split-off energy.", "The remaining notes are on the crystal's structure and ground state.", "The crystal's relaxation began in space group P-1 with 6 atoms in the primitive cell, and ended within 0.03 Å of the higher symmetry of space group C2/m."]}, "run_times": {"this_property": ["r²SCAN single point, 2 runs (6 atoms): 5 s (100 k-points) and 11 s (392 k-points) on 4 vCPUs (Intel Xeon).", "r²SCAN single point with band energies, 2 runs (6 atoms, 100 k-points): 6 s (bands at 29 k-points) and 9 s (bands at 148 k-points) on 4 vCPUs (Intel Xeon).", "r²SCAN+SOC single point with band energies (6 atoms, 100 k-points, with a search for the band edges over many further k-points): 5 s on 16 vCPUs (Intel Xeon).", "Together these used 3.4 vCPU-minutes."]}}